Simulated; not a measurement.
{"formula": "FeGa5", "space_group": "I4/mcm", "property": "magnetic ground state among collinear orders", "method": {"name": "r²SCAN", "program": "dft", "known_error": "On metals of V to Ni other than oxides and halides in our tests, it told rightly whether a magnet has a net moment or is an antiferromagnet in 82 of 96, made strong magnets' net moments 14% too large on average, and gave moments to 13 of 22 that have no magnetic order. Its competing phases and elements may have used one too. Put on one zero, their energies agreed within 0.13 meV per atom in nine of ten, but about one magnetic run in fifty ended in another state."}, "notes": ["The moments are spins alone, and a site's is that within a sphere whose radius is about 0.4 of its atom's shortest bond.", "Moments that are too large can reverse the polarisation's sign, as they do in iron.", "r²SCAN puts the magnetic metals Cr, Fe and Co too low in energy beside many of their compounds, so one that has been made can seem unstable, most of all where that element is among its competing phases.", "In our tests r²SCAN made most magnetic metals' net moments too large, a few by over half. A weak moment can be several times too large, and even a large one may not be real."], "caution": "Some of these results are doubtful; see the notes after them.", "values": {"magnetic_order": "ferromagnetic", "kind_of_order_is_decided_in_this_method": true, "net_moment_μB_per_formula_unit": 1.63, "magnetisation_T": 0.2, "site_moments_μB": {"Fe": 1.78}, "spin_polarisation_at_fermi_level_percent": -36, "list_of_orders": [{"order": "parallel spins", "energy_meV_per_magnetic_atom": 0}, {"order": "spins opposed in half of the Fe–Fe pairs at 4.48 Å and none at 4.77 Å", "energy_meV_per_magnetic_atom": 39}, {"order": "spins opposed in 1/4 of the Fe–Fe pairs at 4.48 Å and none at 4.77 Å", "energy_meV_per_magnetic_atom": 40}, {"order": "spins opposed in all of the Fe–Fe pairs at 4.48 Å and none at 4.77 Å", "energy_meV_per_magnetic_atom": 42}]}, "structure": {"cell": {"a": 6.342, "c": 9.541}, "sites": [["Fe", "4a", 0, 0, 0.25], ["Ga", "4c", 0, 0, 0], ["Ga", "16l", 0.1523, 0.6523, 0.1458]], "relaxed_in": "r²SCAN", "starting_structure": "a guess, made by putting other elements into another crystal's structure, and relaxing or resizing it with learned potentials"}, "ground_state": {"method": "r²SCAN", "program": "dft", "energy_above_hull_meV_per_atom": 57}, "notes_on_the_results": {"notes": ["By their coarse meshes of k-points, the list's energies can be several meV off.", "The polarisation is averaged over about 0.1 eV, and is negative since it favours the minority spin.", "This is the lowest state found from 14 collinear starts. The list's distances and energies, per Fe, are from rougher runs with fewer k-points, on the structure relaxed from parallel spins. With the two compared states relaxed and with the full k-points, the best other state lies 36 meV per Fe higher. The list leaves out further states, from +70 up."]}}